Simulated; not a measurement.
{"formula": "Fe6Ga5", "space_group": "C2/m", "property": "relaxed structure and formation energy", "method": {"name": "r²SCAN", "program": "dft", "known_error": "On magnetic metals in our tests, it missed measured formation enthalpies by 0.08 eV per atom and volumes by 2% on average."}, "notes": ["A learned potential took the relaxation's first steps, and DFT finished it. No distortion of lower symmetry was looked for, except any that an order of spins or orbitals brings, so the crystal may be unstable against one.", "The hull is built from a list of measured and predicted phases of these elements, in the same method. Most of those were relaxed by a learned potential and then loosely by DFT, which in a few left the potential's cell as it was.", "In our tests the cohesive energies of 22 transition metals missed by 0.4 eV per atom on average, and a compound carries its elements' errors in proportion.", "The states at the Fermi level are averaged over about 0.1 eV.", "A label such as Fe1 counts that element's sites, in the structure's order.", "The formation energy is relative to ferromagnetic bcc Fe and α-Ga.", "Our list of phases has no other structure of this formula, so none was compared.", "r²SCAN puts the magnetic metals Cr, Fe and Co too low in energy beside many of their compounds, so one that has been made can seem unstable, most of all where that element is among its competing phases. In our tests, the formation energies of CoSb, Co₂P, Zr₂Co, HfCo₂, FeGe, FeSi and Cr₃Si lay about 0.1 to 0.2 eV per atom above measured ones, but those of Pt's alloys with Cr or Fe (CrPt₃, FePt, FePt₃ and Fe₃Pt) lay about as far below.", "r²SCAN can give a metal moments that are too large, or that the real one lacks, and can choose the wrong order."], "values": {"formation_energy_eV_per_atom": -0.107, "energy_above_hull_meV_per_atom": 10, "cohesive_energy_eV_per_atom": 3.94, "band_gap_eV": 0.0, "states_at_fermi_level_per_eV_per_atom": 0.41, "unenhanced_sommerfeld_coefficient_mJ_per_K2_per_mol_of_atoms": 0.96, "density_g_per_cm3": 7.85, "volume_Å3_per_atom": 13.14, "magnetic_order": "ferromagnetic", "kind_of_order_is_decided_in_this_method": true, "net_moment_μB_per_formula_unit": 14.83, "dimensions_of_bonding": 3, "is_polar": false, "nearest_neighbours_Å": {"Fe–Ga": 2.47}, "neighbours": {"Fe1, Fe2 and Fe5": "6 Ga at 2.49 to 2.78 Å and 6 Fe at 2.53 to 2.89 Å", "Fe3": "7 Ga (6 at 2.55 to 2.64 and 1 at 3.05 Å) and 6 Fe (2 at 2.60, 2 at 2.62 and 2 at 2.86 Å)", "Fe4": "6 Ga at 2.47 to 2.65 Å and 5 Fe (2 at 2.55, 1 at 2.64 and 2 at 2.70 Å)", "Ga1": "7 Fe at 2.47 to 2.78 Å and 4 Ga (1 at 2.54, 1 at 2.67 and 2 at 2.95 Å)", "Ga2": "9 Fe (8 at 2.49 to 2.65 and 1 at 3.05 Å) and 4 Ga (1 at 2.67, 2 at 3.06 and 1 at 3.08 Å)", "Ga3": "7 Fe at 2.51 to 2.63 Å and 4 Ga (1 at 2.51, 2 at 3.00 and 1 at 3.08 Å)", "Ga4": "7 Fe at 2.51 to 2.64 Å and 5 Ga at 2.95 to 3.11 Å"}, "lowest_mixture_of_other_formulas": [{"formula": "Fe3Ga", "space_group": "Pm-3m", "share_of_atoms": 0.591, "formation_energy_eV_per_atom": -0.126, "structure_is_from": "the Materials Project"}, {"formula": "FeGa3", "space_group": "P4_2/mnm", "share_of_atoms": 0.409, "formation_energy_eV_per_atom": -0.103, "structure_is_from": "the Materials Project"}], "energy_above_that_mixture_meV_per_atom": 10}, "structure": {"cell": {"a": 10.064, "b": 7.869, "c": 7.645, "beta": 107.19}, "sites": [["Fe", "4e", 0.25, 0.25, 0], ["Fe", "4g", 0, 0.207, 0], ["Fe", "4i", 0.1086, 0, 0.811], ["Fe", "4i", 0.3678, 0, 0.494], ["Fe", "8j", 0.2241, 0.2756, 0.3297], ["Ga", "4i", 0.1181, 0, 0.472], ["Ga", "4i", 0.1879, 0, 0.1612], ["Ga", "4i", 0.3745, 0, 0.9059], ["Ga", "8j", 0.0383, 0.3024, 0.7048]], "relaxed_in": "r²SCAN", "before_relaxation": {"source": "a calculated one from the Materials Project", "space_group": "C2/m", "cell": {"a": 10.04, "b": 7.918, "c": 7.689, "beta": 108.38}, "sites": [["Fe", "4e", 0.25, 0.25, 0], ["Fe", "4g", 0, 0.2203, 0], ["Fe", "4i", 0.1034, 0, 0.8094], ["Fe", "4i", 0.3691, 0, 0.4868], ["Fe", "8j", 0.225, 0.2681, 0.3299], ["Ga", "4i", 0.1227, 0, 0.4799], ["Ga", "4i", 0.1785, 0, 0.155], ["Ga", "4i", 0.3689, 0, 0.9014], ["Ga", "8j", 0.0381, 0.3035, 0.7051]]}}, "notes_on_the_results": {"notes": ["The relaxed crystal is itself among the listed phases, one from the Materials Project, and the Materials Project or the COD lists a sample in its space group."]}, "run_times": {"relaxation_and_ground_state": ["r²SCAN single point, 38 runs: from 27 s (22 atoms, 180 k-points, light settings) to 10 min (44 atoms, 98 k-points, spin-polarised, light settings) on 16 vCPUs, summing to 1.9 h.", "r²SCAN single point (22 atoms, 180 k-points, spin-polarised, light settings): 1.8 min on 32 vCPUs (AMD EPYC).", "r²SCAN relaxation, 3 runs (spin-polarised): from 8.2 min (22 atoms, 144 k-points, 7 steps) to 30 min (44 atoms, 72 k-points, 13 steps) on 16 vCPUs (AMD EPYC), summing to 53 min.", "r²SCAN relaxation (44 atoms, 72 k-points, spin-polarised, 13 steps): 2.8 h on 32 vCPUs (AMD EPYC).", "r²SCAN single point, with its SCF unconverged (22 atoms, 180 k-points, spin-polarised, light settings): 3.7 min on 16 vCPUs (AMD EPYC).", "r²SCAN relaxation, with its SCF unconverged (44 atoms, 72 k-points, spin-polarised, 2 steps): 17 min on 16 vCPUs (Intel Xeon).", "r²SCAN single point with band energies (22 atoms, 320 k-points, bands at 236 k-points, spin-polarised): 2.4 min on 16 vCPUs (AMD EPYC).", "Together these used 140 vCPU-hours."]}}